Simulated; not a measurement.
{"formula": "Cs2VBr4Cl2", "space_group": "Fmmm", "property": "orbital make-up of the electronic states", "method": {"name": "r²SCAN+U+rVV10 (U = 1 eV on V), with Löwdin's projections of the states", "program": "our DFT code", "known_error": "In our tests on eleven compounds of Cr to Ni, VASP's U, which acts on other orbitals than our DFT code's, gave the d states 1 to 9 points more of the valence edge, in one made the lowest empty state another band's, and moved the d states' centre up by up to 0.4 eV and the anion's p down by up to 0.6 in the five where those were compared, while another choice of orbitals often changes a share by 10 to 60% of itself."}, "notes": ["Our DFT code projects the states on free atoms' orbitals, made orthogonal by Löwdin's method, and our own script averages over energy, so counts and shares are approximate.", "A shell's centre is the mean energy of the middle 80% of its filled states, over all its element's atoms, and its marks are the means around their 10% and 90% points. Its count includes its share of the bonds, so a formally empty shell has one too.", "Energies are from the valence-band top, and states are counted down to −17 eV. A shell may have gaps between its marks, so its centre is a mean and needn't be a level. Weight in a distant band can pull a mark far out, and the centre too.", "The U lowers the filled states of the shell that it acts on and raises the empty ones, so these figures depend on its size.", "The shares of the highest filled and the lowest empty state are means over any states that are degenerate with them. Those within 0.3 eV can differ, since a flatter band nearby can outweigh that state.", "The rest of the states lies in shells that aren't named, such as most elements' outer s, or in no orbital, as between the atoms. Most metals' empty p shells aren't projected on, so their neighbours' counts and shares take in part of that weight.", "The empty d shell of Cs isn't projected on, so the other atoms' shares take in part of that weight.", "These states are calculated without spin–orbit coupling, which would split Br 4p and Cs 5p.", "The remaining notes are on the crystal's structure and ground state.", "In our tests on five chlorides and bromides, the gap in r²SCAN with a U was up to 1.5 eV too narrow.", "r²SCAN+U+rVV10 can choose the wrong magnetic order, or give one to a crystal that really has none.", "A U can give moments to a compound with one d electron that really has none, as it does the metal SrVO₃, and VO₂, whose ions really pair.", "With a U, an order of the d orbitals can distort a crystal far more than it really does."], "caution": "The crystal's structure or ground state is in some doubt; see the notes after the results.", "structure": {"cell": {"a": 10.392, "b": 10.421, "c": 10.525}, "sites": [["Cs", "8f", 0.25, 0.25, 0.25], ["V", "4a", 0, 0, 0], ["Br", "8g", 0.24, 0, 0], ["Br", "8i", 0, 0, 0.2386], ["Cl", "8h", 0, 0.2209, 0]], "relaxed_in": "r²SCAN+U+rVV10 (U = 1 eV on V)", "starting_structure": "a calculated one from the Alexandria database"}, "values": {"filled_shells": {"Cs 5p": {"electrons_per_atom": 6.0, "centre_eV": -6.57, "lower_mark_eV": -6.7, "upper_mark_eV": -6.2}, "V 3d": {"electrons_per_atom": 3.4, "centre_eV": -2.59, "lower_mark_eV": -5.1, "upper_mark_eV": -0.5}, "Br 4p": {"electrons_per_atom": 5.5, "centre_eV": -1.52, "lower_mark_eV": -3.1, "upper_mark_eV": -0.5}, "Cl 3p": {"electrons_per_atom": 5.5, "centre_eV": -2.35, "lower_mark_eV": -3.7, "upper_mark_eV": -0.8}}, "shares_within_0.3_eV_of_the_valence_band_top_percent": {"Br 4p": 85, "V 3d": 13, "Cl 3p": 2, "the rest": 1}, "shares_within_0.3_eV_of_the_conduction_band_bottom_percent": {"V 3d": 77, "Br 4p": 13, "Cl 3p": 9, "the rest": 2}, "shares_of_the_highest_filled_state_percent": {"Br 4p": 100}, "shares_of_the_lowest_empty_state_percent": {"V 3d": 79, "Cl 3p": 9, "Br 4p": 9, "the rest": 4}, "other_spins_edge_below_the_valence_band_top_eV": 0.0, "other_spins_edge_above_the_conduction_band_bottom_eV": 0.89, "top_and_bottom_have_opposite_spins": true}, "ground_state": {"method": "r²SCAN+U+rVV10", "program": "our DFT code", "energy_above_hull_meV_per_atom": 11, "magnetic_order": "ferromagnetic", "kind_of_order_is_decided_in_this_method": false}, "notes_on_the_results": {"notes": ["The highest energy at which Cs 5p holds most of the states is −6.47 eV, and the next band begins 2.10 eV above that.", "The remaining notes are on the crystal's structure and ground state.", "The crystal's structure is within 0.1 Å of space group I4/mmm.", "The crystal's relaxation began in space group I4/mmm with 9 atoms in the primitive cell, and didn't keep that symmetry.", "The magnetic order is undecided, since the lowest states are too close to rank with confidence. The spins lie 7.4 Å or more apart and hardly couple, so they would be paramagnetic at all but the lowest temperatures.", "The gap depends on the order: in r²SCAN+U+rVV10 and on the same k-points, another state, with opposed spins and no net moment, has a gap that is 0.13 eV wider.", "The electrons with a U may settle in several states, and this is the lowest that a search found in this cell."]}, "run_times": {"this_property": ["Our DFT code, r²SCAN+U+rVV10 single point with density of states (9 atoms, 6×6×6 k-mesh, 11×11×11 k-mesh for the density of states, spin-polarised): 3.0 min on 16 vCPUs (Intel Xeon)."]}}